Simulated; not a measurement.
{"material": "TaN on c-BN(001)", "family": "contacts to nitride semiconductors", "design": {"semiconductor": "c-BN", "face": "(001)", "contact": "TaN"}, "name": "TaN on c-BN(001)", "semiconductor": "c-BN", "semiconductor_face": "(001)", "contact": "TaN", "contact_structure": "rock salt", "contact_space_group": "Fm-3m", "spin": "none, so any magnetic order is left out", "terminating_element": null, "segregated_element": null, "method": "Periodic cells of alternating semiconductor and contact, each with two interfaces and its own orientation of the contact, which takes the strain. The learned potential PET-MAD chose each cell's endings and arrangement. Our DFT code then relaxed all but the semiconductor's middle in r²SCAN (PAW, 480 eV). A barrier joins r²SCAN's Fermi level to the bulk's HSE06 band edges through the electrostatic potential in that middle, with spin–orbit coupling in the valence edge. It and the interface energy are means of the cell's two interfaces. The interface energy is against the bulk semiconductor and a bulk supercell of the strained contact that is free to distort, at the chemical potentials given, which are in the middle of any range that is left free, and against the pure element for any added atoms. That supercell has the area in which the cell was searched, and is at least 8 Å thick. The interface energy with no reservoir has each cell at the potentials that favour it least, of those that the two crystals allow. A relaxation has settled once its forces are under 0.12 eV/Å and the next step promises under 0.03 eV, or once they are under 0.35 eV/Å and two steps have gained under 0.03 eV.", "check_against_measurements": {"summary": "This method failed its comparison with measurements on such contacts. Against published electron barriers of 13 contacts on GaN and AlN, it was 1.16 eV off (root mean square), though studies of n-type and p-type layers differ by more than that among themselves. Within one study, the difference between two contacts was 1.00 eV off, which is worse than the 0.42 eV of predicting none. AlGaN₂, BN, most compounds and interface energies are unchecked. That comparison came before the search was made to favour stoichiometric faces, and a rerun of most of its cases was still worse than predicting none. The calculated gaps of GaN and AlN are 3.15 and 5.61 eV, against a measured 3.43 (Liu et al., MRS Proceedings) and 6.02 (Physical Review B 82, 075208, 2010). So these values are this method's, and aren't known to be a real contact's.", "properties": {}}, "notes": ["with one cell, the barrier is that of the arrangement found, and another search could give a different one", "every interface is clean and at 0 K; the search lets the outer 3 to 4 Å of each crystal mix, which for a reactive metal can take up most or all of the contact, as that may be only 11 Å thick", "the search is short and can miss the lowest arrangement, and the barriers have no image lowering or band bending", "the k-mesh is shifted to leave out the zone's centre, so states at a band's very edge aren't sampled; a negative barrier means that the Fermi level lies in the band, and its size is rough", "VASP supplied the band edges' small steps from the k-mesh to the true extrema, and the spin–orbit shift"], "electron_barrier_eV": 3.84, "hole_barrier_eV": 1.94, "hse06_band_gap_eV": 5.78, "interface_energy_J_per_m2": 1.62, "interface_energy_with_no_reservoir_J_per_m2": 2.6, "values_are": "means over the cells", "cells_without_a_result": 0, "barrier_standard_error_eV": 0.27, "barrier_standard_error_is": "from the 0.27 eV by which such a contact's cells usually scatter", "chemical_potentials_against_the_elements_eV": {"B": -1.68, "N": -0.96, "Ta": -0.96}, "cells": [{"contact_face": "(111)", "contact_strains_percent": [-1.4, -5.1], "area_angstrom2": 39.2, "formula": "B54N85Ta26", "electron_barrier_eV": 3.84, "hole_barrier_eV": 1.94, "interface_energy_J_per_m2": 1.62, "rough_electron_barriers_at_the_semiconductors_upper_and_lower_faces_from_the_field_in_its_middle_eV": [3.68, 4.0], "k_mesh": [6, 4, 1], "largest_force_eV_per_angstrom": 0.244, "relaxation_settled": true, "thickest_mixed_layer_angstrom": 0.0, "contact_atoms": 51, "contact_atoms_over_3.6_angstrom_from_the_semiconductors": 35, "structure_from_the_learned_potential": {"lattice_angstrom": [[-5.11, 0.0, 0.0], [-2.555, -7.665, 0.0], [-2.01, -2.788, 32.015]], "species": ["Ta", "Ta", "Ta", "Ta", "Ta", "N", "N", "N", "N", "N", "Ta", "Ta", "Ta", "N", "N", "N", "N", "N", "N", "B", "B", "B", "B", "B", "B", "N", "N", "N", "N", "N", "N", "B", "B", "B", "B", "B", "B", "N", "N", "N", "N", "N", "N", "B", "B", "B", "B", "B", "B", "N", "N", "N", "N", "N", "N", "B", "B", "B", "B", "B", "B", "N", "N", "N", "N", "N", "N", "B", "B", "B", "B", "B", "B", "N", "N", "N", "N", "N", "N", "B", "B", "B", "B", "B", "B", "N", "N", "N", "N", "N", "N", "B", "B", "B", "B", "B", "B", "N", "N", "N", "N", "N", "N", "B", "B", "B", "B", "B", "B", "N", "N", "N", "N", "N", "N", "B", "B", "B", "B", "B", "B", "N", "N", "N", "N", "N", "N", "Ta", "Ta", "Ta", "N", "N", "N", "N", "N", "Ta", "Ta", "Ta", "Ta", "Ta", "N", "N", "N", "N", "N", "Ta", "Ta", "Ta", "Ta", "Ta", "N", "N", "N", "N", "N", "Ta", "Ta", "Ta", "Ta", "Ta", "N", "N", "N", "N", "N"], "cartesian_positions_angstrom": [[-1.02, -0.346, -12.084], [-3.573, -4.777, -12.096], [-3.384, -1.742, -11.989], [-5.966, -3.345, -11.993], [-5.945, -6.42, -11.879], [-4.247, -6.381, -10.848], [-4.406, -0.252, -10.837], [-1.845, -4.87, -10.85], [-1.706, -1.895, -10.67], [-4.261, -3.225, -10.715], [-2.594, -6.394, -9.362], [-2.514, -3.587, -9.297], [-5.074, -1.539, -9.298], [-3.744, -5.069, -8.204], [-1.182, -0.053, -8.195], [-6.488, -5.086, -8.177], [-3.942, -0.035, -8.169], [-1.258, -2.576, -8.037], [-3.812, -2.555, -8.037], [-2.559, -0.007, -7.407], [-5.109, -5.105, -7.408], [-2.559, -5.099, -7.179], [-5.112, -0.018, -7.175], [-2.543, -2.502, -7.14], [-5.104, -2.615, -7.139], [-5.107, -6.385, -6.437], [-5.102, -3.883, -6.321], [-2.556, -1.236, -6.321], [-2.563, -6.395, -6.285], [-2.552, -3.823, -6.265], [-5.116, -1.291, -6.262], [-3.848, -6.386, -5.444], [-6.374, -6.383, -5.453], [-3.832, -1.263, -5.397], [-3.829, -3.854, -5.396], [-1.285, -1.258, -5.396], [-6.379, -3.847, -5.395], [-6.372, -7.65, -4.518], [-3.847, -7.653, -4.51], [-3.836, -5.122, -4.511], [-6.378, -5.122, -4.512], [-3.829, -2.558, -4.509], [-1.273, -2.552, -4.505], [-5.103, -5.12, -3.609], [-5.104, -2.553, -3.609], [-2.554, -5.124, -3.61], [-2.552, -2.558, -3.611], [-2.554, 0.011, -3.601], [0.001, 0.016, -3.615], [-5.11, -3.832, -2.71], [-5.11, -1.278, -2.71], [-2.555, -3.832, -2.71], [-2.555, -1.278, -2.71], [-5.11, -6.387, -2.71], [-2.555, -6.387, -2.71], [-3.832, -6.387, -1.807], [-3.832, -3.832, -1.807], [-6.387, -6.387, -1.807], [-1.278, -3.832, -1.807], [-1.278, -1.278, -1.807], [-3.832, -1.278, -1.807], [-3.832, -5.11, -0.903], [-3.832, -2.555, -0.903], [-6.387, -5.11, -0.903], [-1.278, -2.555, -0.903], [-1.278, 0.0, -0.903], [-3.832, 0.0, -0.903], [0.0, 0.0, 0.0], [-2.555, -5.11, 0.0], [-2.555, 0.0, 0.0], [-5.11, -5.11, 0.0], [-5.11, -2.555, 0.0], [-2.555, -2.555, 0.0], [-2.555, -6.387, 0.903], [-2.555, -3.832, 0.903], [-5.11, -6.387, 0.903], [-5.11, -3.832, 0.903], [-5.11, -1.278, 0.903], [-2.555, -1.278, 0.903], [-3.832, -1.278, 1.807], [-6.387, -6.387, 1.807], [-1.278, -1.278, 1.807], [-3.832, -6.387, 1.807], [-3.832, -3.832, 1.807], [-1.278, -3.832, 1.807], [-3.832, 0.0, 2.71], [-6.387, -5.11, 2.71], [-1.278, 0.0, 2.71], [-3.832, -5.11, 2.71], [-3.832, -2.555, 2.71], [-1.278, -2.555, 2.71], [-2.552, -2.552, 3.604], [-2.556, 0.002, 3.61], [-5.112, -2.549, 3.603], [0.002, -0.004, 3.604], [-2.556, -5.115, 3.608], [-5.108, -5.106, 3.607], [-2.56, -6.391, 4.503], [-5.111, -1.278, 4.502], [-5.117, -3.831, 4.513], [-2.552, -3.831, 4.512], [-5.11, -6.382, 4.515], [-2.554, -1.277, 4.514], [-3.82, -6.398, 5.398], [-3.834, -3.82, 5.401], [-6.388, -3.843, 5.408], [-1.262, -1.265, 5.399], [-3.845, -1.286, 5.403], [-6.402, -6.38, 5.4], [-1.273, -2.559, 6.294], [-3.826, -5.107, 6.292], [-6.399, -7.662, 6.295], [-3.803, -7.662, 6.317], [-3.847, -2.56, 6.326], [-6.397, -5.11, 6.322], [-5.148, -7.663, 7.18], [-2.489, -2.535, 7.204], [-5.04, -5.137, 7.207], [-5.189, -2.566, 7.255], [-2.628, -5.099, 7.247], [-7.596, -7.664, 7.281], [-5.102, -6.432, 8.081], [-2.546, -1.236, 8.063], [-5.106, -3.881, 8.16], [-2.55, -3.792, 8.16], [-5.113, -1.301, 8.2], [-2.552, -6.358, 8.193], [-3.751, -2.503, 9.235], [-6.318, -5.162, 9.24], [-3.955, -7.679, 9.39], [-4.874, -6.054, 10.674], [-2.292, -1.623, 10.611], [-7.466, -7.645, 10.815], [-2.208, -4.61, 10.951], [-4.779, -3.015, 10.947], [-5.636, -7.702, 11.979], [-3.213, -6.148, 12.015], [-0.668, -1.474, 12.048], [-5.559, -4.61, 12.122], [-3.025, -2.962, 12.098], [-1.333, -3.119, 13.356], [-4.046, -1.488, 13.427], [-3.928, -7.573, 13.457], [-6.521, -6.174, 13.245], [-3.787, -4.531, 13.403], [-4.816, -5.999, 14.659], [-2.072, -4.659, 14.707], [-4.825, -3.151, 14.694], [-2.179, -1.534, 14.525], [-7.268, -7.515, 14.733], [-5.57, -4.571, 16.234], [-3.042, -3.046, 15.896], [-0.457, -1.509, 15.984], [-5.516, -7.682, 15.893], [-3.082, -6.068, 16.12], [-3.963, -7.702, 17.386], [-6.374, -6.261, 17.398], [-3.785, -4.465, 17.465], [-1.436, -2.976, 17.392], [-3.769, -1.484, 17.348], [-4.604, -6.048, 18.654], [-1.994, -4.651, 18.673], [-4.774, -2.93, 18.594], [-2.127, -1.508, 18.826], [-7.345, -7.75, 18.648]]}, "structure_relaxed_in_r2scan": {"lattice_angstrom": [[-5.11, 0.0, 0.0], [-2.555, -7.665, 0.0], [-1.992, -2.723, 32.004]], "species": ["Ta", "Ta", "Ta", "Ta", "Ta", "N", "N", "N", "N", "N", "Ta", "Ta", "Ta", "N", "N", "N", "N", "N", "N", "B", "B", "B", "B", "B", "B", "N", "N", "N", "N", "N", "N", "B", "B", "B", "B", "B", "B", "N", "N", "N", "N", "N", "N", "B", "B", "B", "B", "B", "B", "N", "N", "N", "N", "N", "N", "B", "B", "B", "B", "B", "B", "N", "N", "N", "N", "N", "N", "B", "B", "B", "B", "B", "B", "N", "N", "N", "N", "N", "N", "B", "B", "B", "B", "B", "B", "N", "N", "N", "N", "N", "N", "B", "B", "B", "B", "B", "B", "N", "N", "N", "N", "N", "N", "B", "B", "B", "B", "B", "B", "N", "N", "N", "N", "N", "N", "B", "B", "B", "B", "B", "B", "N", "N", "N", "N", "N", "N", "Ta", "Ta", "Ta", "N", "N", "N", "N", "N", "Ta", "Ta", "Ta", "Ta", "Ta", "N", "N", "N", "N", "N", "Ta", "Ta", "Ta", "Ta", "Ta", "N", "N", "N", "N", "N", "Ta", "Ta", "Ta", "Ta", "Ta", "N", "N", "N", "N", "N"], "cartesian_positions_angstrom": [[-1.076, -0.354, -12.067], [-3.656, -4.744, -12.049], [-3.376, -1.696, -11.958], [-5.95, -3.421, -11.955], [-5.978, -6.38, -11.83], [-4.256, -6.391, -10.831], [-4.433, -0.24, -10.81], [-1.89, -4.867, -10.808], [-1.705, -1.887, -10.649], [-4.265, -3.216, -10.641], [-2.585, -6.39, -9.296], [-2.53, -3.558, -9.291], [-5.084, -1.558, -9.312], [-3.747, -5.07, -8.202], [-1.19, -0.041, -8.201], [-6.492, -5.075, -8.176], [-3.937, -0.035, -8.18], [-1.252, -2.57, -8.042], [-3.81, -2.545, -8.043], [-2.559, -0.001, -7.394], [-5.115, -5.116, -7.387], [-2.563, -5.084, -7.189], [-5.116, -0.028, -7.191], [-2.552, -2.486, -7.136], [-5.102, -2.622, -7.135], [-5.111, -6.393, -6.422], [-5.103, -3.879, -6.325], [-2.551, -1.233, -6.324], [-2.563, -6.387, -6.295], [-2.556, -3.813, -6.273], [-5.11, -1.294, -6.272], [-3.846, -6.385, -5.446], [-6.38, -6.387, -5.449], [-3.829, -1.271, -5.405], [-3.834, -3.844, -5.404], [-1.28, -1.266, -5.406], [-6.383, -3.845, -5.409], [-6.38, -7.661, -4.52], [-3.84, -7.659, -4.518], [-3.84, -5.114, -4.513], [-6.38, -5.115, -4.518], [-3.829, -2.558, -4.505], [-1.276, -2.556, -4.508], [-5.11, -5.114, -3.611], [-5.107, -2.552, -3.609], [-2.554, -5.118, -3.616], [-2.553, -2.558, -3.608], [-2.554, 0.004, -3.613], [-0.001, 0.009, -3.618], [-5.11, -3.832, -2.71], [-5.11, -1.278, -2.71], [-2.555, -3.832, -2.71], [-2.555, -1.278, -2.71], [-5.11, -6.387, -2.71], [-2.555, -6.387, -2.71], [-3.832, -6.387, -1.807], [-3.832, -3.832, -1.807], [-6.387, -6.387, -1.807], [-1.278, -3.832, -1.807], [-1.278, -1.278, -1.807], [-3.832, -1.278, -1.807], [-3.832, -5.11, -0.903], [-3.832, -2.555, -0.903], [-6.387, -5.11, -0.903], [-1.278, -2.555, -0.903], [-1.278, 0.0, -0.903], [-3.832, 0.0, -0.903], [0.0, 0.0, 0.0], [-2.555, -5.11, 0.0], [-2.555, 0.0, 0.0], [-5.11, -5.11, 0.0], [-5.11, -2.555, 0.0], [-2.555, -2.555, 0.0], [-2.555, -6.387, 0.903], [-2.555, -3.832, 0.903], [-5.11, -6.387, 0.903], [-5.11, -3.832, 0.903], [-5.11, -1.278, 0.903], [-2.555, -1.278, 0.903], [-3.832, -1.278, 1.807], [-6.387, -6.387, 1.807], [-1.278, -1.278, 1.807], [-3.832, -6.387, 1.807], [-3.832, -3.832, 1.807], [-1.278, -3.832, 1.807], [-3.832, 0.0, 2.71], [-6.387, -5.11, 2.71], [-1.278, 0.0, 2.71], [-3.832, -5.11, 2.71], [-3.832, -2.555, 2.71], [-1.278, -2.555, 2.71], [-2.553, -2.553, 3.612], [-2.558, -0.002, 3.617], [-5.112, -2.555, 3.609], [0.002, -0.001, 3.607], [-2.556, -5.108, 3.61], [-5.108, -5.108, 3.612], [-2.554, -6.387, 4.504], [-5.105, -1.279, 4.508], [-5.113, -3.831, 4.516], [-2.551, -3.829, 4.517], [-5.107, -6.387, 4.518], [-2.557, -1.279, 4.524], [-3.818, -6.401, 5.413], [-3.834, -3.827, 5.413], [-6.386, -3.841, 5.422], [-1.264, -1.261, 5.411], [-3.844, -1.282, 5.424], [-6.398, -6.386, 5.415], [-1.271, -2.551, 6.3], [-3.825, -5.11, 6.299], [-6.401, -7.663, 6.304], [-3.812, -7.664, 6.324], [-3.842, -2.563, 6.329], [-6.392, -5.113, 6.328], [-5.154, -7.666, 7.187], [-2.488, -2.525, 7.198], [-5.04, -5.138, 7.202], [-5.192, -2.562, 7.259], [-2.634, -5.102, 7.251], [-7.597, -7.666, 7.29], [-5.085, -6.436, 8.075], [-2.527, -1.229, 8.074], [-5.14, -3.885, 8.163], [-2.586, -3.785, 8.156], [-5.097, -1.316, 8.208], [-2.542, -6.349, 8.198], [-3.725, -2.498, 9.222], [-6.293, -5.178, 9.222], [-3.99, -7.674, 9.456], [-4.9, -6.106, 10.655], [-2.302, -1.574, 10.631], [-7.461, -7.619, 10.808], [-2.216, -4.603, 10.948], [-4.765, -3.007, 10.946], [-5.646, -7.718, 12.014], [-3.234, -6.113, 12.025], [-0.63, -1.431, 12.077], [-5.513, -4.63, 12.071], [-2.993, -2.945, 12.101], [-1.31, -3.084, 13.372], [-4.0, -1.47, 13.486], [-3.942, -7.543, 13.488], [-6.516, -6.136, 13.255], [-3.814, -4.453, 13.454], [-4.837, -5.927, 14.699], [-2.093, -4.632, 14.725], [-4.863, -3.096, 14.789], [-2.13, -1.492, 14.652], [-7.302, -7.424, 14.779], [-5.588, -4.551, 16.274], [-3.06, -3.037, 15.872], [-0.429, -1.413, 16.026], [-5.563, -7.57, 15.9], [-3.095, -5.99, 16.168], [-3.983, -7.637, 17.341], [-6.387, -6.187, 17.48], [-3.791, -4.357, 17.485], [-1.435, -2.899, 17.323], [-3.773, -1.457, 17.287], [-4.578, -5.993, 18.699], [-2.007, -4.562, 18.714], [-4.814, -2.811, 18.616], [-2.154, -1.43, 18.819], [-7.365, -7.756, 18.608]]}}], "notes_on_the_results": {"known_limit": "This design's search didn't favour stoichiometric faces.", "notes": ["at this strain the contact's ideal crystal is unstable, and distorts in the cell as it does in the bulk; the interface energy is rough, since a thin film needn't distort just as that bulk does, and each 0.03 eV an atom between them is worth about 0.3 J/m², or 19% of the interface energy", "the search could add or remove atoms at the chemical potentials given, as if from a reservoir, and the interface energy includes what that gained; had the two crystals been their only source, with pure elements left over, the same cells would give 2.60 J/m², or less if those elements reacted in turn"]}, "run_times": ["structure search with the learned potential PET-MAD, 4 runs (162 to 220 atoms): 768 to 1,189 s each on 16 vCPUs (AMD EPYC).", "r²SCAN relaxation in our DFT code (165 atoms): 372 s on 16 vCPUs (AMD EPYC).", "r²SCAN single point in our DFT code (165 atoms): 334 s on 16 vCPUs (AMD EPYC).", "relaxation of the strained bulk contact with the learned potential PET-MAD (2 atoms): 18 s on 4 vCPUs (Intel Xeon).", "relaxations of a shaken bulk supercell with the learned potential PET-MAD (40 atoms): 41 s on 16 vCPUs (Intel Xeon).", "r²SCAN relaxation of a bulk supercell of the contact in our DFT code (40 atoms): 271 s on 16 vCPUs (Intel Xeon).", "r²SCAN single point of a bulk supercell of the contact in our DFT code, 2 runs (40 atoms): 43 to 68 s each on 16 vCPUs (AMD EPYC, Intel Xeon).", "r²SCAN single points of the bulk references in our DFT code (2 atoms): 4 s on 16 vCPUs (AMD EPYC)."]}